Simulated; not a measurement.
{"formula": "Ba2CeReO6", "space_group": "C2/m", "property": "band gap", "method": {"name": "HSE06, without phonons or spin–orbit coupling", "program": "dft", "known_error": "In our one test on a magnet of a 4d or 5d metal HSE06's gap was about 2 eV wider than the measured one, and in 44 magnetic insulators of 3d metals it missed by 0.7 eV on average."}, "notes": ["Whether the gap is direct is judged in the zone of the magnetic cell, which is twice as large as the crystal's primitive cell and folds its bands.", "HSE06 with spin–orbit coupling isn't set up here for magnets.", "Spin–orbit coupling, which is left out, may change this gap.", "An atomic sphere holds only a third to three quarters of a 4d or 5d ion's spin.", "The remaining notes are on the crystal's structure and ground state.", "The ground state's two gaps alone don't show whether spin–orbit coupling has inverted the bands.", "The magnetic orders were compared without spin–orbit coupling, which is strong on Re, and can change which is lowest.", "r²SCAN+U can choose the wrong magnetic order, or give one to a crystal that really has none."], "caution": "Some of these results are doubtful; see the notes after them.", "structure": {"cell": {"a": 10.404, "b": 5.998, "c": 6.019, "beta": 125.4}, "sites": [["Ba", "4i", 0.2495, 0, 0.7501], ["Ce", "2a", 0, 0, 0], ["Re", "2d", 0, 0.5, 0.5], ["O", "4i", 0.2646, 0, 0.2952], ["O", "8j", 0.0156, 0.2641, 0.7508]], "relaxed_in": "r²SCAN+U (U = 1 eV on Ce)", "starting_structure": "a calculated one, made by putting other elements into a structure from the Materials Project or the Crystallography Open Database and relaxing it with the learned potential PET-OMat"}, "values": {"band_gap_eV": 1.35, "gap_type": "indirect, but nearly direct", "least_direct_gap_eV": 1.37, "band_gap_with_spin_orbit_eV": null, "sizes_of_the_largest_moments_within_atomic_spheres_μB": {"Re": 1.36}}, "ground_state": {"method": "r²SCAN+U", "program": "dft", "energy_above_hull_meV_per_atom": 10, "band_gap_eV": 0.33, "band_gap_with_spin_orbit_eV": 0.29, "magnetic_order": "antiferromagnetic"}, "notes_on_the_results": {"notes": ["HSE06 can hold up moments and open a false gap in a compound of a 4d or 5d metal that is really a metal, as many ruthenates and molybdates are."]}, "run_times": {"this_property": ["HSE06 single point with band energies (20 atoms, 24 k-points, bands at 6 k-points, spin-polarised): 7.2 min on 16 vCPUs (AMD EPYC)."]}}